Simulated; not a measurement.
{"formula": "Pd2ZrSn", "space_group": "Fm-3m", "property": "phonon-limited electrical resistivity", "method": {"name": "An attempt at harmonic phonons and their coupling to the electrons by linear response in r²SCAN, without spin–orbit coupling", "program": "dft", "known_error": "In our tests, several metals that have been made had an imaginary phonon in PBEsol, and of the 48 that didn't, three had one in r²SCAN."}, "values": {"resistivity_300K_microohm_cm": null}, "structure": {"cell": {"a": 6.593}, "sites": [["Pd", "8c", 0.25, 0.25, 0.25], ["Zr", "4a", 0, 0, 0], ["Sn", "4b", 0.5, 0.5, 0.5]], "relaxed_in": "r²SCAN", "starting_structure": "a calculated one from the Materials Cloud three-dimensional crystals database, as copied in the data set Massive Atomic Diversity"}, "ground_state": {"method": "r²SCAN", "program": "dft", "energy_above_hull_meV_per_atom": 47, "magnetic_order": "none"}, "notes_on_the_results": {"notes": ["No value is given. In r²SCAN it has an imaginary harmonic phonon, of 4.0i meV at q = (0.67, 0.67, 0) in the reciprocal axes of the cell that is given. The crystal may distort, or be held by its atoms' own motion, or the functional may be wrong. A mode this small can also come from too few k-points. In that phonon, Pd has 76% of the atoms' mean square displacement and Sn 16%. Of the mean square motion between Pd and its nearest neighbours (Zr and Sn), 6% is along the bonds and the rest across them."]}, "run_times": {"this_property": ["r²SCAN single point (4 atoms, 5×5×5 k-mesh): 2 s on 4 vCPUs (Intel Xeon 6975P-C).", "r²SCAN relaxation, 2 runs (4 atoms): 10 s (8×8×8 k-mesh, 2 steps) and 10 s (14×14×14 k-mesh, 4 steps) on 4 vCPUs.", "r²SCAN DFPT electron–phonon coupling with its ground state, Boltzmann resistivity and Eliashberg equations, stopped early after an imaginary phonon (4 atoms, 9×9×9 k-mesh, 3×3×3 q-mesh): 77 s on 16 vCPUs (Intel Xeon).", "Together these used 22 vCPU-minutes."]}}